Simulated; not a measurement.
{"formula": "Ti3Sn7O20", "space_group": "Cmmm", "property": "point defect", "of": {"defect": "Sn on Ti's site", "site": ["Ti", "2a", 0, 0, 0]}, "method": {"name": "DD-RSH-CAM supercell at one k-point, with the atoms held where r²SCAN left them after a search in PBEsol, and corrected for its size", "program": "VASP 6.6.1, with our DFT code for the band gap and the permittivities, and pydefect 0.10.1 for the correction", "known_error": "This sort of defect wasn't checked systematically, but donors' levels deeper than 0.1 eV were 0.4 eV from measured ones on average, and anion vacancies' 0.2 eV."}, "notes": ["An electron that might trap itself beside it wasn't sought. Only the nearest neighbours are listed, so longer bonds may be left out.", "The remaining notes are on the crystal's structure and ground state.", "The gap in r²SCAN is typically 20 to 30% too narrow, by our tests."], "caution": "Some of these results are doubtful; see the notes after them.", "structure": {"cell": {"a": 6.657, "b": 6.662, "c": 15.678}, "sites": [["Ti", "2a", 0, 0, 0], ["Ti", "4l", 0, 0.5, 0.2995], ["Sn", "2c", 0.5, 0, 0.5], ["Sn", "4k", 0, 0, 0.1993], ["Sn", "4k", 0, 0, 0.3975], ["Sn", "4l", 0, 0.5, 0.0995], ["O", "4h", 0.1942, 0, 0.5], ["O", "4i", 0, 0.2972, 0], ["O", "8n", 0, 0.3088, 0.2032], ["O", "8n", 0, 0.3092, 0.3955], ["O", "8o", 0.1912, 0, 0.0959], ["O", "8o", 0.2029, 0, 0.2987]], "relaxed_in": "r²SCAN", "starting_structure": "a calculated one from the Materials Project"}, "values": {"host_band_gap_eV": 5.1, "stable_charges": null, "transition_levels": [{"charges": "+1/0", "above_valence_band_eV": null, "below_conduction_band_eV": null}]}, "ground_state": {"method": "r²SCAN", "program": "our DFT code", "energy_above_hull_meV_per_atom": 30, "magnetic_order": "none"}, "notes_on_the_results": {"notes": ["Charges from +2 to −2 were calculated, in a supercell of 120 atoms whose images lie 9.4 Å apart. There, at one mean-value k-point, away from Γ, VASP relaxed 16 defect structures with PBEsol, and then, with r²SCAN, the best at each charge that the defect held. A relaxation stops, often at its first step in the second functional, once it is predicted to gain under 4 meV more in the first or 8 meV in the second, and that gain is counted. One that runs out of steps may have up to 50 meV left. The size correction (after Kumagai and Oba) uses a static permittivity of 20 to 23 by axis. Of two sites it is on the one that is lowest at a charge of 0, by 0.06 eV in PBEsol. Its other charges were started only there, and on another site its levels may differ.", "VASP then ran DD-RSH-CAM on two of the defect's structures and on the perfect cell, with the atoms held. Those are the states that were stable in r²SCAN or might become so, and the hybrid hasn't tested any other charge. The valence-band top is the perfect cell's highest level, moved by r²SCAN's step from its k-point to the true top, and the gap of 5.1 eV is DD-RSH-CAM's by our DFT code. These values leave out spin–orbit coupling, which hardly changes the ground state's gap. DD-RSH-CAM's share of exact exchange falls from 100% at short range to 21% at long range, which is the inverse of the crystal's electronic permittivity, and is half way between at 0.3 Å. Where a band edge is made of d levels whose shell isn't full, DD-RSH-CAM's gap can be far too wide: by 1 to 3 eV in the monoxides from MnO to NiO (Liu et al., 2020, J. Phys.: Condens. Matter 32, 015502). In our tests it is 0.7 eV too wide in TiO₂, whose shell is empty, and in LiCoO₂, whose cobalt has no moment, it is 6.5 eV where HSE06 gives 4.2.", "The study in r²SCAN has these doubts. A hole traps itself beside it by 0.11 eV, and in the perfect crystal by 0.29 eV, so the defect hardly binds it, and the energy and levels at a charge of +1 aren't counted. The hybrid ran only on its structures, so a level beside a charge of +1 isn't settled here either.", "As the Fermi level rises through the gap, the defect's charge seems to go from +1 to 0. (+1/0) isn't settled, and came out 0.82 eV above the valence-band top and 4.27 eV below the conduction-band bottom. No negative state was found to be stable in the gap.", "Counting from the valence-band top, the study from r²SCAN's energies, in HSE06's gap of 3.7 eV, has (+1/0) at 0.11 eV. That puts (+1/0) 3.60 eV below HSE06's conduction-band bottom. That study's energy at a charge of +1 isn't plain r²SCAN's, whose self-interaction tends to spread a carrier. The trapped hole's energy is taken from its orbital, as calculated in the same structure without that carrier. Not all of that study's levels are settled.", "At a charge of 0, it has 6 O at 2.06 Å, where Ti had 6 O at 1.97 Å. At a charge of +1, with one unpaired electron and 81% of the atoms' spin on one O, it has 6 O at 1.99 to 2.13 Å, where Ti had 6 O at 1.97 Å.", "At a charge of +1, DD-RSH-CAM leaves a force of 1.1 eV/Å, net of any in the perfect cell, on an atom, so that state might gain up to some tenths of an eV by relaxing."]}, "run_times": {"this_property": ["Our DFT code, r²SCAN DFPT permittivity and Born charges with their ground state (30 atoms, 50 k-points, further k-points of its own for the field's response): 46 s on 16 vCPUs (AMD EPYC).", "Our DFT code, RPA@r²SCAN dielectric matrix at one q-point with its ground state (30 atoms, 4 k-points, 1,450 empty bands, 150 eV screening cutoff): 64 s on 16 vCPUs (AMD EPYC).", "Our DFT code, DD-RSH-CAM single point (30 atoms, 36 k-points): 2.9 min on 16 vCPUs (AMD EPYC).", "Our DFT code, DD-RSH-CAM's screened stand-in single point with band energies (30 atoms, 36 k-points, bands at 2 k-points): 3.4 min on 16 vCPUs (AMD EPYC).", "Our DFT code, r²SCAN single point (30 atoms, 32 k-points): 15 s on 4 vCPUs (Intel Xeon 6975P-C).", "Our DFT code, HSE06 single point with band energies (30 atoms, 36 k-points, bands at 2 k-points): 78 s on 16 vCPUs (AMD EPYC 9R45).", "Our DFT code, r²SCAN single point with band energies (30 atoms, 50 k-points, bands at 4 k-points): 11 s on 4 vCPUs (AMD EPYC 9R45).", "Our DFT code, r²SCAN DFPT Γ-point phonons, permittivity and Born charges with their ground state (30 atoms, 50 k-points, further k-points of its own for the field's response): 5.3 min on 4 vCPUs (AMD EPYC 9R45).", "pydefect, finite-size charge corrections, 17 runs: 2 to 14 s each on 4 vCPUs, summing to 67 s.", "Its runs, timed or not, include those on the perfect crystal, and the semilocal search for the defect's structures."]}}